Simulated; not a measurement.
{"formula": "La2MgSnO6", "space_group": "P2_1/c", "property": "spin–orbit splittings at the band edges", "method": {"name": "r²SCAN with spin–orbit coupling", "program": "dft", "known_error": "In our tests on 11 semiconductors with no atom heavier than tellurium, r²SCAN's split-off energies were typically 5% under the measured ones (in Carrier and Wei, arXiv:cond-mat/0403409), while its gaps are usually too narrow, and its spin splittings have had only one test against measurement (Sakano et al., arXiv:1205.3005)."}, "notes": ["The bands, and so the gap, were made self-consistent with spin–orbit coupling, with no atom moved.", "The crystal has an inversion, which with time reversal keeps every level twofold, so no band's spins are split.", "Coordinates of k are in the reciprocal axes of the conventional cell.", "The remaining notes are on the crystal's structure and ground state.", "The gap in r²SCAN is typically 20 to 30% too narrow, by our tests."], "caution": "The crystal's structure or ground state is in some doubt; see the notes after the results.", "structure": {"cell": {"a": 5.64, "b": 5.732, "c": 9.804, "beta": 124.98}, "sites": [["La", "4e", 0.2389, 0.0412, 0.7496], ["Mg", "2a", 0, 0, 0], ["Sn", "2d", 0.5, 0, 0.5], ["O", "4e", 0.1613, 0.2066, 0.4519], ["O", "4e", 0.245, 0.7097, 0.4507], ["O", "4e", 0.3426, 0.0268, 0.2516]], "relaxed_in": "r²SCAN", "starting_structure": "a calculated one from the Materials Project"}, "values": {"r²SCAN_gap_without_the_coupling_eV": 4.81, "r²SCAN_gap_with_the_coupling_eV": 4.81, "valence_top_at": "zone-boundary point k = (0.5, 0, 0)", "conduction_bottom_at": "Γ", "valence_spin_splitting_meV": 0, "valence_spin_splitting_coefficient_α_eV_Å": 0, "conduction_spin_splitting_meV": 0, "conduction_spin_splitting_coefficient_α_eV_Å": 0}, "ground_state": {"method": "r²SCAN", "program": "dft", "energy_above_hull_meV_per_atom": 0, "magnetic_order": "none"}, "notes_on_the_results": {"notes": ["Without the coupling, neither edge is a threefold level that lies clear of the other bands, so no split-off energy is given.", "The remaining notes are on the crystal's structure and ground state.", "Learned potentials relaxed some other structures of this formula and put them higher, and DFT didn't calculate them, so one may still be lower."]}, "run_times": {"this_property": ["r²SCAN+SOC single point with band energies (20 atoms, 36 k-points, with a search for the band edges over many further k-points): 16 s on 16 vCPUs (AMD EPYC)."]}}